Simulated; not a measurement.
{"formula": "Ir2AuB2", "space_group": "I4/mmm", "property": "Mössbauer parameters", "of": {"nucleus": "197Au"}, "method": {"name": "r²SCAN", "program": "dft", "known_error": "Those of linear gold(I) were 11 to 38% too small, and those of square-planar gold(III) up to 1.9 mm/s off, most of all where the measured one is near zero."}, "notes": ["Spin–orbit coupling is left out, which can move the gradients at and beside Ir and Au. In our tests it moved some heavy elements' by next to nothing, and Bi's in Bi₂Se₃ by over half."], "values": {"sites": {"Au": {"isomer_shift_mm_per_s": null, "quadrupole_splitting_mm_per_s": 1.17, "Vzz_1e21_V_per_m2": 11.1, "asymmetry": 0, "Vzz_axis": "along c"}}}, "structure": {"cell": {"a": 2.926, "c": 14.202}, "sites": [["Ir", "4e", 0, 0, 0.3573], ["Au", "2a", 0, 0, 0], ["B", "4d", 0, 0.5, 0.25]], "relaxed_in": "r²SCAN", "starting_structure": "a calculated one from the Alexandria database"}, "ground_state": {"method": "r²SCAN", "program": "dft", "energy_above_hull_meV_per_atom": 49, "magnetic_order": "none"}, "notes_on_the_results": {"notes": ["The parameters are for atoms at rest. Velocities are for the γ ray of 77.3 keV. The splitting has the sign of eQVzz, for the ground level's tabulated quadrupole moment Q of +547 mb (Stone, IAEA, INDC(NDS)-0833, 2021).", "At Au the isomer shift comes out as +1.27 mm/s.", "By Löwdin's projections in the DFT code, Au's d orbitals hold 9.67 electrons, and dxy + dx²−y² − (dxz + dyz)/2 − dz² is +0.03, with z along the axis of Vzz. These counts move charge from anions to cations, so they compare only between sites with like neighbours, and to about 0.03 electron. A positive imbalance makes Vzz more positive, but uneven p orbitals, which aren't counted, often outweigh it.", "The isomer shift is against a source in Pt, from the density at the nucleus by a straight line that is fitted to the measured shifts of 12 sites. It misses those by nearly a fifth of their range, so the shift isn't given as a value."]}, "run_times": {"this_property": ["r²SCAN single point with electric field gradients (5 atoms, 6,400 k-points): 19 s on 4 vCPUs (Intel Xeon).", "r²SCAN single point with electric field gradients on a coarser k-mesh as a check (5 atoms, 3,125 k-points): 22 s on 4 vCPUs (Intel Xeon).", "r²SCAN single point (5 atoms, 1,600 k-points): 8 s on 4 vCPUs (AMD EPYC).", "Together these used 3.3 vCPU-minutes."]}}